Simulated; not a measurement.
{"formula": "Ni2MnIn", "space_group": "Fm-3m", "property": "magnetic ground state among collinear orders", "method": {"name": "r²SCAN", "program": "dft", "known_error": "On metals of V to Ni other than oxides and halides in our tests, it told rightly whether a magnet has a net moment or is an antiferromagnet in 82 of 96, made strong magnets' net moments 14% too large on average, and gave moments to 13 of 22 that have no magnetic order. Its competing phases and elements may have used one too. Put on one zero, their energies agreed within 0.13 meV per atom in nine of ten, but about one magnetic run in fifty ended in another state."}, "notes": ["The moments are spins alone, and a site's is that within a sphere whose radius is about 0.4 of its atom's shortest bond.", "Moments that are too large can reverse the polarisation's sign, as they do in iron.", "In our tests r²SCAN made most magnetic metals' net moments too large, a few by over half. A weak moment can be several times too large, and even a large one may not be real."], "caution": "Some of these results are doubtful; see the notes after them.", "structure": {"cell": {"a": 6.027}, "sites": [["Ni", "8c", 0.25, 0.25, 0.25], ["Mn", "4a", 0, 0, 0], ["In", "4b", 0.5, 0.5, 0.5]], "relaxed_in": "r²SCAN", "starting_structure": "a measured one from the Crystallography Open Database"}, "values": {"magnetic_order": "ferromagnetic", "kind_of_order_is_decided_in_this_method": true, "net_moment_μB_per_formula_unit": 4.84, "magnetisation_T": 1.03, "site_moments_μB": {"Ni": 0.52, "Mn": 3.85}, "spin_polarisation_at_fermi_level_percent": -58, "list_of_orders": [{"order": "parallel spins", "energy_meV_per_magnetic_atom": 0}, {"order": "spins opposed in 1/4 of the Mn–Mn pairs at 4.26 Å and half at 6.03 Å", "energy_meV_per_magnetic_atom": 21}, {"order": "spins opposed in half of the Mn–Mn pairs at 4.26 Å and all at 6.03 Å", "energy_meV_per_magnetic_atom": 33}, {"order": "spins opposed in 2/3 of the Mn–Mn pairs at 4.26 Å and 1/3 at 6.03 Å", "energy_meV_per_magnetic_atom": 38}]}, "measured": ["The measured magnetic order of its Mn atoms is ferromagnetic, down to 5 K, by SQUID magnetometry, on a polycrystal (Priolkar et al., arXiv:1104.0297, 2011).", "The measured net moment is 4.4 μB per formula unit (quoted by Sakon et al., Materials, 2020).", "A real order can be non-collinear, or repeat over a longer distance than any of the few arrangements that are calculated.", "A measured moment includes the orbital part, which a calculation without spin–orbit coupling leaves out.", "Measured: ordered moment 0.34 μB (for Ni, 15 K, XMCD).", "Measured: ordered moment 3.7 μB (for Mn, 15 K, XMCD).", "Measured: ordered moment 0.2 μB (for Ni, 50 K, neutron powder diffraction).", "Measured: saturation moment per atom 1.1 μB.", "Measured: saturation moment per atom 1.11 μB (L2_1).", "Measured: saturation moment per atom 1.143 μB (low-temperature magnetization).", "Measured: saturation moment per atom 1.1 μB (powder, ground-state spontaneous magnetisation)."], "ground_state": {"method": "r²SCAN", "program": "dft", "energy_above_hull_meV_per_atom": 49}, "notes_on_the_results": {"notes": ["By their coarse meshes of k-points, the list's energies can be several meV off.", "The polarisation is averaged over about 0.1 eV, and is negative since it favours the minority spin.", "In a separate calculation of its elastic constants at 0 K, a strain lowered the structure's energy, so it came out mechanically unstable. These values are for it undistorted.", "Another structure of this formula, one built by analogy with a form of Ni₂MnGa, in space group I4/mmm, lies 5 meV per atom below the crystal.", "This is the lowest state found from six collinear starts. The list's distances and energies, per Ni or Mn atom, are from rougher runs with fewer k-points, on the structure relaxed from parallel spins. With the two compared states relaxed and with the full k-points, the best other state of short period lies 31 meV per Ni or Mn atom higher. An order that turns over less often, as with two layers up and two down, lies closer to parallel spins, at +21 meV per Ni or Mn atom in the rougher runs, but isn't counted as the best other state. The list leaves out further states, from +45 up."]}}